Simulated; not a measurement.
{"formula": "K2Na3P3O10", "space_group": "C2/c", "property": "Bader charges", "method": {"name": "r²SCAN, with Bader's analysis of the density", "program": "our DFT code", "known_error": "In our tests on over 100 crystals, our DFT code's and VASP's mean charges of an element differed by 0.01 e in the median, and by about 0.3 e at most, in perchlorates, where our DFT code's match a calculation with all the electrons."}, "notes": ["A Bader charge is not an oxidation state: in a salt it's usually smaller, and in an alloy it also counts how the atoms share the space.", "Our own script averages the atoms' charges, and gives any maximum of the density on a bond between two like atoms of a non-metal or metalloid to those atoms.", "The remaining notes are on the crystal's structure and ground state.", "The gap in r²SCAN is typically 20 to 30% too narrow, by our tests."], "values": {"mean_charges_e": {"K": 0.87, "Na": 0.9, "P": 3.84, "O": -1.6}, "mean_basin_volumes_Å3": {"K": 19.1, "Na": 8.9, "P": 2.9, "O": 17.6}}, "structure": {"cell": {"a": 9.813, "b": 5.587, "c": 18.608, "beta": 96.16}, "sites": [["K", "8f", 0.0946, 0.2235, 0.5774], ["Na", "4c", 0.25, 0.25, 0], ["Na", "8f", 0.2193, 0.1885, 0.8297], ["P", "4e", 0, 0.4044, 0.25], ["P", "8f", 0.0677, 0.2743, 0.399], ["O", "8f", 0.0457, 0.211, 0.3116], ["O", "8f", 0.0749, 0.2817, 0.0768], ["O", "8f", 0.1218, 0.4562, 0.7308], ["O", "8f", 0.1429, 0.4888, 0.9054], ["O", "8f", 0.1516, 0.062, 0.4288]], "relaxed_in": "r²SCAN", "starting_structure": "a measured one from the Crystallography Open Database"}, "ground_state": {"method": "r²SCAN", "program": "our DFT code", "energy_above_hull_meV_per_atom": 0, "magnetic_order": "none"}, "run_times": {"this_property": ["Our DFT code, r²SCAN single point with Bader charges (36 atoms, 80 k-points): 20 s on 16 vCPUs (AMD EPYC)."]}}